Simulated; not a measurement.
{"formula": "Fe3Pt", "space_group": "Pm-3m", "property": "relaxed structure and ground state", "method": {"name": "optB86b-vdW", "program": "VASP 6.6.1", "in_general": "The crystal is relaxed with density functional theory in VASP, a plane-wave PAW code, using optB86b-vdW, a nonlocal van der Waals functional, with spin. DFT starts from a learned potential's guess (PET-MAD or PET-OMat) where that lies near the starting structure, and from the starting structure too where the guess goes far. A few collinear magnetic orders are tried wherever a moment survives, and the relaxation keeps the starting symmetry unless such an order lowers it. All this is at 0 K, for perfectly ordered crystals, without zero-point energy, spin–orbit coupling or a Hubbard U. VASP gives the energies, forces and stresses, and our own optimiser moves the atoms and the cell, with the stress corrected for the finite cutoff.", "caveats": ["This functional's exchange is a GGA's, which makes a magnetic insulator's gap far too narrow, or closes it. In our test rev-vdW-DF2 gave NiCl₂ 1.0 eV, where HSE06 gave 4.2."]}, "notes": ["This functional's exchange is a GGA's, which makes a magnetic insulator's gap far too narrow, or closes it. In our test rev-vdW-DF2 gave NiCl₂ 1.0 eV, where HSE06 gave 4.2."], "structure": {"cell": {"a": 3.707}, "sites": [["Fe", "3c", 0, 0.5, 0.5], ["Pt", "1a", 0, 0, 0]], "relaxed_in": "optB86b-vdW", "starting_structure": "a measured one from the Crystallography Open Database", "before_relaxation": {"space_group": "Pm-3m", "cell": {"a": 3.73}, "sites": [["Fe", "3c", 0, 0.5, 0.5], ["Pt", "1a", 0, 0, 0]]}}, "values": {"volume_Å3_per_atom": 12.73, "density_g_per_cm3": 11.82, "band_gap_eV": 0.0, "magnetic_order": "ferromagnetic", "net_spin_moment_μB_per_formula_unit": 8.4, "largest_atomic_spin_moment_μB": 2.71}, "measured": ["Measured at an unlisted temperature: a = 3.730 Å (Buschow et al., Journal of Magnetism and Magnetic Materials 38, 1, 1983; COD 1523353). The relaxed volume is 1.8% smaller."], "notes_on_the_results": {"notes": ["Relaxed Fe₃Pt: space group Pm-3m, 4 atoms in the primitive cell, 12.73 Å³ per atom, 11.82 g/cm³", "Neighbours: Fe has 8 Fe at 2.62 Å and 4 Pt at 2.62 Å [cuboctahedron]. Pt has 12 Fe at 2.62 Å [cuboctahedron]. The shortest Pt–Pt distance is 3.71 Å.", "Elemental Fe couldn't be calculated in optB86b-vdW, so there is no formation energy.", "Magnetism: ferromagnetic, with a net moment of 8.40 μB per formula unit (μ₀M = 1.921 T). The moments within atomic spheres, whose radii are about 0.4 of each atom's shortest bond and so grow with it, are Fe 2.71, Pt 0.40 μB.", "This is the lowest state found from nine collinear starts. On the structure relaxed from parallel spins, rougher runs with fewer k-points give the states these energies in meV per Fe, by the share of Fe–Fe pairs that are opposed: parallel, 0; 1/3 at 2.62 Å and 1/3 at 3.70 Å, +19.6; 1/4 at 2.62 Å and half at 3.70 Å, +45; 2/3 at 2.62 Å and 1/3 at 3.70 Å, +49. With each relaxed and with the full k-points, the best other state lies 22 meV per Fe higher. The list leaves out further states, from +63 up.", "Band gap (optB86b-vdW): none, so it is a metal. The density of states at the Fermi level, averaged over about 0.1 eV, is 1.08 per eV per atom. Its spin polarisation is 56%, in favour of the minority spin."]}, "run_times": {"this_calculation": ["VASP, optB86b-vdW single point, 11 runs: from 21 s (4 atoms, 5×5×5 k-mesh, spin-polarised, light settings) to 9.4 min (8 atoms, 1,000 k-points, spin-polarised) on 16 vCPUs, summing to 27 min.", "VASP, optB86b-vdW single point (16 atoms, 108 k-points, spin-polarised, light settings): 4.9 min on 32 vCPUs (Intel Xeon).", "The learned potential PET-OMat, finite-difference Hessian to precondition DFT's relaxation, 5 runs: from 8 s to 10 s (both of those: 4 atoms) on 4 vCPUs (AMD EPYC), summing to 46 s.", "VASP, optB86b-vdW relaxation, 5 runs: from 91 s (4 atoms, 500 k-points, 5 steps) to 12 min (8 atoms, 192 k-points, spin-polarised, 5 steps) on 16 vCPUs, summing to 23 min.", "VASP, optB86b-vdW single point with band energies (4 atoms, 2,000 k-points, bands at 85 k-points, spin-polarised): 88 s on 16 vCPUs (AMD EPYC).", "Together these used 16 vCPU-hours."]}}